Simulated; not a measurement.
{"formula": "Cs2HgAlBr5", "space_group": "I4mm", "property": "orbital make-up of the electronic states", "method": {"name": "r²SCAN+rVV10, with Löwdin's projections of the states", "program": "our DFT code", "known_error": "In our tests on 61 crystals, our DFT code and VASP agreed within 0.05 eV on a centre and 1 point on a share nine times in ten, but another choice of orbitals often changes a share by 10 to 60% of itself, and typically moves a centre by 0.1 eV, or by 0.3 for an early metal's d and 0.7 for a metal's p."}, "notes": ["Our DFT code projects the states on free atoms' orbitals, made orthogonal by Löwdin's method, and our own script averages over energy, so counts and shares are approximate.", "A shell's centre is the mean energy of the middle 80% of its filled states, over all its element's atoms, and its marks are the means around their 10% and 90% points. Its count includes its share of the bonds, so a formally empty shell has one too.", "Energies are from the valence-band top, and states are counted down to −17 eV. A shell may have gaps between its marks, so its centre is a mean and needn't be a level. Weight in a distant band can pull a mark far out, and the centre too.", "The shares of the highest filled and the lowest empty state are means over any states that are degenerate with them. Those within 0.3 eV can differ, since a flatter band nearby can outweigh that state.", "The empty d shell of Cs isn't projected on, so the other atoms' shares take in part of that weight.", "These states are calculated without spin–orbit coupling, which would split Br 4p, Cs 5p and Hg 5d.", "The remaining notes are on the crystal's structure and ground state.", "The gap of a halide in r²SCAN+rVV10 is typically 25 to 35% too narrow, by our tests.", "With spin–orbit coupling a gap in r²SCAN+rVV10 is usually too narrow, so it needn't be nearer the real one than the gap without."], "caution": "Some of these results are doubtful; see the notes after them.", "values": {"filled_shells": {"Cs 5p": {"electrons_per_atom": 6.0, "centre_eV": -6.92, "lower_mark_eV": -7.0, "upper_mark_eV": -6.7}, "Hg 5d": {"electrons_per_atom": 10.0, "centre_eV": -4.44, "lower_mark_eV": -4.5, "upper_mark_eV": -4.4}, "Al 3p": {"electrons_per_atom": 1.6, "centre_eV": null, "lower_mark_eV": null, "upper_mark_eV": -2.6}, "Br 4p": {"electrons_per_atom": 5.5, "centre_eV": -1.66, "lower_mark_eV": -3.6, "upper_mark_eV": -0.6}}, "shares_within_0.3_eV_of_the_valence_band_top_percent": {"Br 4p": 51, "Al 3p": 1, "the rest": 48}, "shares_within_0.3_eV_of_the_conduction_band_bottom_percent": {"Al 3p": 22, "Br 4p": 18, "the rest": 60}, "shares_of_the_highest_filled_state_percent": {"Br 4p": 46, "the rest": 53}, "shares_of_the_lowest_empty_state_percent": {"Al 3p": 33, "Br 4p": 19, "the rest": 47}}, "structure": {"cell": {"a": 7.787, "c": 9.994}, "sites": [["Cs", "4b", 0, 0.5, 0], ["Hg", "2a", 0, 0, 0.0641], ["Al", "2a", 0, 0, 0.7072], ["Br", "2a", 0, 0, 0.4724], ["Br", "8c", 0.22, 0.22, 0.7543]], "relaxed_in": "r²SCAN+rVV10", "starting_structure": "a calculated one from the Alexandria database"}, "ground_state": {"method": "r²SCAN+rVV10", "program": "our DFT code", "energy_above_hull_meV_per_atom": 44, "magnetic_order": "none"}, "notes_on_the_results": {"notes": ["Part of Al 3p lies far down, among the s bands, which pull its lower mark down to −14.0 eV, and can pull its centre too, which comes out at −6.83 eV, so neither is given as a value.", "The highest energy at which Cs 5p holds most of the states is −6.77 eV, and the next band begins 1.45 eV above that.", "The rest of the states lies in shells that aren't named, such as most elements' outer s, or in no orbital, as between the atoms. At the valence-band top and conduction-band bottom it is so large that the named shells are a poor description. Most metals' empty p shells aren't projected on, so their neighbours' counts and shares take in part of that weight."]}, "run_times": {"this_property": ["Our DFT code, r²SCAN+rVV10 single point with density of states (9 atoms, 5×5×5 k-mesh, 10×10×10 k-mesh for the density of states): 17 s on 16 vCPUs (AMD EPYC)."]}}